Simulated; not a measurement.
{"formula": "La(HSO4)3", "space_group": "P6_3", "property": "orbital make-up of the electronic states", "method": {"name": "r²SCAN, with Löwdin's projections of the states", "program": "our DFT code", "known_error": "In our tests on 61 crystals, our DFT code and VASP agreed within 0.05 eV on a centre and 1 point on a share nine times in ten, but another choice of orbitals often changes a share by 10 to 60% of itself, and typically moves a centre by 0.1 eV, or by 0.3 for an early metal's d and 0.7 for a metal's p."}, "notes": ["Our DFT code projects the states on free atoms' orbitals, made orthogonal by Löwdin's method, and our own script averages over energy, so counts and shares are approximate.", "A shell's centre is the mean energy of the middle 80% of its filled states, over all its element's atoms, and its marks are the means around their 10% and 90% points. Its count includes its share of the bonds, so a formally empty shell has one too.", "What a shell has below the lowest energy that is counted, as in the 2s bands of N, O and F, is left out, so its count can be short.", "Energies are from the valence-band top, and states are counted down to −12 eV. A shell may have gaps between its marks, so its centre is a mean and needn't be a level. Weight in a distant band can pull a mark far out, and the centre too.", "The shares of the highest filled and the lowest empty state are means over any states that are degenerate with them. Those within 0.3 eV can differ, since a flatter band nearby can outweigh that state.", "The rest of the states lies in shells that aren't named, such as most elements' outer s, or in no orbital, as between the atoms. Most metals' empty p shells aren't projected on, so their neighbours' counts and shares take in part of that weight.", "The d shell of La is wide enough to take in part of the neighbours' states, so its weight in the filled states can be too high.", "The f shell of La is empty in the free atom, so its count is mixed in from other states, and its weight in the filled states depends much on the projection.", "r²SCAN puts the empty f levels of La too low, so their share of the lowest empty states can be too high.", "The remaining notes are on the crystal's structure and ground state.", "The gap in r²SCAN is typically 20 to 30% too narrow, by our tests."], "values": {"filled_shells": {"La 5d": {"electrons_per_atom": 1.0, "centre_eV": -4.58, "lower_mark_eV": -8.1, "upper_mark_eV": -1.2}, "La 4f": {"electrons_per_atom": 0.2, "centre_eV": -2.89, "lower_mark_eV": -6.9, "upper_mark_eV": -0.5}, "H 1s": {"electrons_per_atom": 0.4, "centre_eV": -8.18, "lower_mark_eV": -10.0, "upper_mark_eV": -3.9}, "S 3p": {"electrons_per_atom": 1.3, "centre_eV": -6.29, "lower_mark_eV": -8.8, "upper_mark_eV": -3.6}, "O 2p": {"electrons_per_atom": 4.8, "centre_eV": -3.04, "lower_mark_eV": -7.3, "upper_mark_eV": -0.5}}, "shares_within_0.3_eV_of_the_valence_band_top_percent": {"O 2p": 98, "the rest": 1}, "shares_within_0.3_eV_of_the_conduction_band_bottom_percent": {"La 4f": 97, "La 5d": 1, "O 2p": 1, "the rest": 1}, "shares_of_the_highest_filled_state_percent": {"O 2p": 99, "the rest": 1}, "shares_of_the_lowest_empty_state_percent": {"La 4f": 98, "the rest": 1}}, "structure": {"cell": {"a": 9.468, "c": 5.931}, "sites": [["La", "2b", "1/3", "2/3", 0.0015], ["H", "6c", 0.0803, 0.2447, 0.1306], ["S", "6c", 0.0946, 0.7002, 0.5061], ["O", "6c", 0.0081, 0.8049, 0.5192], ["O", "6c", 0.0294, 0.4708, 0.0039], ["O", "6c", 0.1861, 0.757, 0.2945], ["O", "6c", 0.2026, 0.7447, 0.6998]], "relaxed_in": "r²SCAN", "starting_structure": "a calculated one from the Materials Project"}, "ground_state": {"method": "r²SCAN", "program": "our DFT code", "energy_above_hull_meV_per_atom": 0, "magnetic_order": "none"}, "run_times": {"this_property": ["Our DFT code, r²SCAN single point with density of states (38 atoms, 45 k-points, 490-point k-mesh for the density of states): 55 s on 16 vCPUs (AMD EPYC)."]}}